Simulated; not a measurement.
{"formula": "MgZrRhAl", "space_group": "F-43m", "property": "orbital make-up of the electronic states", "method": {"name": "r²SCAN, with Löwdin's projections of the states", "program": "our DFT code", "known_error": "In our tests on 61 crystals, our DFT code and VASP agreed within 0.05 eV on a centre and 1 point on a share nine times in ten, but another choice of orbitals often changes a share by 10 to 60% of itself, and typically moves a centre by 0.1 eV, or by 0.3 for an early metal's d and 0.7 for a metal's p."}, "notes": ["Our DFT code projects the states on free atoms' orbitals, made orthogonal by Löwdin's method, and our own script averages over energy, so counts and shares are approximate.", "A shell's centre is the mean energy of the middle 80% of its filled states, over all its element's atoms, and its marks are the means around their 10% and 90% points. Its count includes its share of the bonds, so a formally empty shell has one too.", "Energies are from the valence-band top, and states are counted down to −12 eV, or −17 for Zr 4d and Al 3p. A shell may have gaps between its marks, so its centre is a mean and needn't be a level. Weight in a distant band can pull a mark far out, and the centre too.", "The shares of the highest filled and the lowest empty state are means over any states that are degenerate with them. Those within 0.3 eV can differ, since a flatter band nearby can outweigh that state.", "The rest of the states lies in shells that aren't named, such as most elements' outer s, or in no orbital, as between the atoms. Most metals' empty p shells aren't projected on, so their neighbours' counts and shares take in part of that weight.", "The remaining notes are on the crystal's structure and ground state.", "In an intermetallic compound, boride, carbide or silicide of a transition metal, the gap in r²SCAN can be too wide as well as too narrow."], "values": {"filled_shells": {"Zr 4d": {"electrons_per_atom": 3.4, "centre_eV": -1.82, "lower_mark_eV": -4.5, "upper_mark_eV": -0.3}, "Rh 4d": {"electrons_per_atom": 8.3, "centre_eV": -2.49, "lower_mark_eV": -3.8, "upper_mark_eV": -1.2}, "Al 3p": {"electrons_per_atom": 2.8, "centre_eV": -2.41, "lower_mark_eV": -4.7, "upper_mark_eV": -0.4}}, "shares_within_0.3_eV_of_the_valence_band_top_percent": {"Zr 4d": 52, "Al 3p": 21, "Rh 4d": 20, "the rest": 8}, "shares_within_0.3_eV_of_the_conduction_band_bottom_percent": {"Rh 4d": 47, "Zr 4d": 28, "Al 3p": 10, "the rest": 15}, "shares_of_the_highest_filled_state_percent": {"Zr 4d": 40, "Rh 4d": 33, "Al 3p": 19, "the rest": 7}, "shares_of_the_lowest_empty_state_percent": {"Rh 4d": 56, "Zr 4d": 24, "Al 3p": 4, "the rest": 15}}, "structure": {"cell": {"a": 6.43}, "sites": [["Mg", "4a", 0, 0, 0], ["Zr", "4c", 0.25, 0.25, 0.25], ["Rh", "4b", 0.5, 0.5, 0.5], ["Al", "4d", 0.75, 0.75, 0.75]], "relaxed_in": "r²SCAN", "starting_structure": "a calculated one from the Open Quantum Materials Database"}, "ground_state": {"method": "r²SCAN", "program": "our DFT code", "energy_above_hull_meV_per_atom": 53, "magnetic_order": "none"}, "run_times": {"this_property": ["Our DFT code, r²SCAN single point with density of states (4 atoms, 8×8×8 k-mesh, 15×15×15 k-mesh for the density of states): 12 s on 4 vCPUs (AMD EPYC)."]}}